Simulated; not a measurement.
{"formula": "BaAg2SnTe4", "space_group": "I222", "property": "orbital make-up of the electronic states", "method": {"name": "r²SCAN+rVV10, with Löwdin's projections of the states", "program": "our DFT code", "known_error": "In our tests on 61 crystals, our DFT code and VASP agreed within 0.05 eV on a centre and 1 point on a share nine times in ten, but another choice of orbitals often changes a share by 10 to 60% of itself, and typically moves a centre by 0.1 eV, or by 0.3 for an early metal's d and 0.7 for a metal's p."}, "notes": ["Our DFT code projects the states on free atoms' orbitals, made orthogonal by Löwdin's method, and our own script averages over energy, so counts and shares are approximate.", "A shell's centre is the mean energy of the middle 80% of its filled states, over all its element's atoms, and its marks are the means around their 10% and 90% points. Its count includes its share of the bonds, so a formally empty shell has one too.", "Energies are from the Fermi level, and states are counted down to −12 eV, or −17 for Ba 5p, Sn 5s, Sn 5p, Te 5s and Te 5p. A shell may have gaps between its marks, so its centre is a mean and needn't be a level. Weight in a distant band can pull a mark far out, and the centre too.", "Densities of states are of both spins, and are converged to about 5%, except beside narrow peaks and in dips. Those at the Fermi level are averaged over about 0.1 eV, so beside a steep edge they take in its tail.", "The rest of the states lies in shells that aren't named, such as most elements' outer s, or in no orbital, as between the atoms. Most metals' empty p shells aren't projected on, so their neighbours' counts and shares take in part of that weight.", "The empty d shell of Ba is projected on for the shares, and not for the counts.", "The d shell of Ba is wide enough to take in part of the neighbours' states, so its weight at the Fermi level can be too high.", "These states are calculated without spin–orbit coupling, which would split Ba 5p, Sn 5p and Te 5p.", "The remaining notes are on the crystal's structure and ground state.", "r²SCAN+rVV10 puts Cu's and Ag's filled d levels too high, so such a compound's gap is typically 0.6 to 1.1 eV too narrow, and can close."], "caution": "The crystal's structure or ground state is in some doubt; see the notes after the results.", "structure": {"cell": {"a": 7.592, "b": 8.044, "c": 8.778}, "sites": [["Ag", "4i", 0, 0, 0.3318], ["Ba", "2b", 0.5, 0, 0], ["Sn", "2d", 0, 0.5, 0], ["Te", "8k", 0.2117, 0.2999, 0.1785]], "relaxed_in": "r²SCAN+rVV10", "starting_structure": "a calculated one, made by putting other elements into a structure from the Materials Project or the Crystallography Open Database and relaxing it with the learned potential PET-OMat"}, "values": {"filled_shells": {"Ag 4d": {"electrons_per_atom": 9.9, "centre_eV": -4.5, "lower_mark_eV": -5.3, "upper_mark_eV": -3.2}, "Ba 5p": {"electrons_per_atom": 6.0, "centre_eV": -14.15, "lower_mark_eV": -14.2, "upper_mark_eV": -13.7}, "Sn 5s": {"electrons_per_atom": 1.4, "centre_eV": -8.81, "lower_mark_eV": -12.5, "upper_mark_eV": -6.3}, "Sn 5p": {"electrons_per_atom": 2.3, "centre_eV": null, "lower_mark_eV": null, "upper_mark_eV": -2.6}, "Te 5s": {"electrons_per_atom": 1.8, "centre_eV": -11.58, "lower_mark_eV": -12.5, "upper_mark_eV": -8.0}, "Te 5p": {"electrons_per_atom": 4.7, "centre_eV": -2.96, "lower_mark_eV": -5.5, "upper_mark_eV": -1.4}}, "states_at_the_fermi_level_per_eV_per_atom": 0.032, "mean_states_per_eV_per_atom_in_ranges_from_the_fermi_level": {"−1.5 to 0 eV": 0.22, "−0.3 to 0 eV": 0.037, "0 to 0.3 eV": 0.041, "0 to 1.5 eV": 0.21}, "shares_at_the_fermi_level_percent": {"Te 5p": 57, "Sn 5s": 15, "Ag 4d": 10, "Ba 5d": 8, "Sn 5p": 1, "the rest": 9}, "states_at_the_fermi_level_per_eV_per_atom_of_its_element": {"Ag 4d": 0.013, "Ba 5d": 0.02, "Sn 5s": 0.038, "Sn 5p": 0.002, "Te 5s": 0.0, "Te 5p": 0.036}}, "ground_state": {"method": "r²SCAN+rVV10", "program": "our DFT code", "energy_above_hull_meV_per_atom": 35, "magnetic_order": "none"}, "notes_on_the_results": {"notes": ["Part of Sn 5p lies far down, among the s bands, which pull its lower mark down to −11.6 eV, and can pull its centre too, which comes out at −5.30 eV, so neither is given as a value.", "Within 1.5 eV of the Fermi level the density of states, per eV and atom and averaged over about 0.1 eV, is highest (0.84) at the lower end of that range. Within 1.5 eV of the Fermi level it is lowest (0.014) at +1.15 eV.", "The remaining notes are on the crystal's structure and ground state.", "Another structure of this formula, one from our own calculations in space group Ama2, lies 19 meV per atom below the crystal."]}, "run_times": {"this_property": ["Our DFT code, r²SCAN+rVV10 single point with density of states, 2 runs (8 atoms, 6×6×6 k-mesh, 12×12×12 k-mesh for the density of states): 67 to 68 s each on 16 vCPUs (AMD EPYC).", "Of these, the runs added for the analysis of the shells (methods run: r²SCAN+rVV10) used 18 vCPU-minutes.", "Of these, the runs added for the analysis of the Fermi level (methods run: r²SCAN+rVV10) used 18 vCPU-minutes.", "A calculation may also rest on runs that weren't added for it."]}}